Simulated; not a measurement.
{"formula": "Li2Mo4O13", "space_group": "P-1", "property": "spin–orbit splittings at the band edges", "method": {"name": "r²SCAN with spin–orbit coupling", "program": "dft", "known_error": "In our tests on 11 semiconductors with no atom heavier than tellurium, r²SCAN's split-off energies were typically 5% under the measured ones (in Carrier and Wei, arXiv:cond-mat/0403409), while its gaps are usually too narrow, and its spin splittings have had only one test against measurement (Sakano et al., arXiv:1205.3005)."}, "notes": ["The bands, and so the gap, were made self-consistent with spin–orbit coupling, with no atom moved.", "The crystal has an inversion, which with time reversal keeps every level twofold, so no band's spins are split.", "Coordinates of k are in the reciprocal axes of the conventional cell.", "The remaining notes are on the crystal's structure and ground state.", "The gap in r²SCAN is typically 20 to 30% too narrow, by our tests."], "values": {"r²SCAN_gap_without_the_coupling_eV": 2.58, "r²SCAN_gap_with_the_coupling_eV": 2.58, "valence_top_at": "zone-boundary point k = (0, 0, 0.5)", "conduction_bottom_at": "near k = (0.25, −0.08, 0.17)", "valence_spin_splitting_meV": 0, "valence_spin_splitting_coefficient_α_eV_Å": 0, "conduction_spin_splitting_meV": 0, "conduction_spin_splitting_coefficient_α_eV_Å": 0}, "structure": {"cell": {"a": 8.232, "b": 8.606, "c": 11.559, "alpha": 111.16, "beta": 94.79, "gamma": 95.72}, "sites": [["Li", "2i", 0.1966, 0.035, 0.3762], ["Li", "2i", 0.2011, 0.4808, 0.993], ["Li", "2i", 0.4033, 0.0083, 0.6266], ["Mo", "2i", 0.0832, 0.6732, 0.6387], ["Mo", "2i", 0.1271, 0.302, 0.6375], ["Mo", "2i", 0.1353, 0.8526, 0.034], ["Mo", "2i", 0.2695, 0.679, 0.3649], ["Mo", "2i", 0.4678, 0.1646, 0.9641], ["Mo", "2i", 0.4738, 0.6551, 0.6376], ["O", "1a", 0, 0, 0], ["O", "2i", 0.003, 0.3272, 0.005], ["O", "2i", 0.0504, 0.2161, 0.4164], ["O", "2i", 0.0592, 0.532, 0.3983], ["O", "2i", 0.0916, 0.813, 0.3866], ["O", "2i", 0.1097, 0.7641, 0.7967], ["O", "2i", 0.1601, 0.9359, 0.1934], ["O", "2i", 0.1606, 0.3768, 0.7958], ["O", "2i", 0.2403, 0.1376, 0.586], ["O", "2i", 0.2442, 0.4878, 0.6112], ["O", "2i", 0.2522, 0.5838, 0.2084], ["O", "2i", 0.283, 0.7619, 0.5921], ["O", "2i", 0.3147, 0.714, 0.0029], ["O", "2i", 0.3475, 1.0004, 0.0083], ["O", "2i", 0.3561, 0.3286, 0.0014], ["O", "2i", 0.3923, 0.194, 0.3817], ["O", "2i", 0.4109, 0.5358, 0.4159], ["O", "2i", 0.4112, 0.8566, 0.4044], ["O", "2i", 0.4374, 0.0777, 0.8037], ["O", "2i", 0.4835, 0.7125, 0.7946]], "relaxed_in": "r²SCAN", "starting_structure": "a calculated one from the Materials Project"}, "ground_state": {"method": "r²SCAN", "program": "dft", "energy_above_hull_meV_per_atom": 9, "magnetic_order": "none"}, "notes_on_the_results": {"notes": ["Without the coupling, neither edge is a threefold level that lies clear of the other bands, so no split-off energy is given."]}, "run_times": {"this_property": ["r²SCAN+SOC single point with band energies (57 atoms, 18 k-points, with a search for the band edges over many further k-points): 43 s on 16 vCPUs (AMD EPYC)."]}}